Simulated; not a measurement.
{"formula": "Ca2Mn(AsO4)2·2H2O", "space_group": "P2_1/c", "property": "electric field gradients and quadrupole couplings", "method": {"name": "r²SCAN+U (U = 1.7 eV on Mn)", "program": "dft", "known_error": "In our tests on 74 crystals, none a known magnet or with a U, 83 quadrupole couplings lay typically 10% from the measured ones, but small ones can be far off, and in four salts with nearly degenerate d orbitals Fe's Mössbauer splittings were mostly 1.6 to 3 times too large."}, "notes": ["The gradients are for atoms at rest. Vzz is the tensor's principal value of largest size. A coupling is the size of eQVzz/h, for the isotope's tabulated quadrupole moment Q (Stone, IAEA, INDC(NDS)-0833, 2021). A site's number counts its element's sites in the structure's order.", "The gradients are those of the magnetic state, whose order, uneven filling of the orbitals or slight distortion can give a site a gradient or an asymmetry that the structure's symmetry forbids. Where it makes a site's atoms differ, the largest is given. An NQR line leaves out the hyperfine field of that order, which would split it.", "Our tests had no ²H. Where water or a CH₃, NH₃ or NH₄ group turns, a measured coupling is an average, and can be far smaller.", "The remaining notes are on the crystal's structure and ground state.", "In our tests on oxides of divalent Mn or Ni, the gap in r²SCAN with a U was mostly too narrow, by up to 1.8 eV.", "r²SCAN+U can choose the wrong magnetic order, or give one to a crystal that really has none."], "structure": {"cell": {"a": 5.887, "b": 12.954, "c": 5.689, "beta": 108.2}, "sites": [["Ca", "4e", 0.4314, 0.1187, 0.7536], ["Mn", "2a", 0, 0, 0], ["H", "4e", 0.1067, 0.2111, 0.994], ["H", "4e", 0.3141, 0.1564, 0.1928], ["As", "4e", 0.2241, 0.622, 0.0746], ["O", "4e", 0.0492, 0.1731, 0.4988], ["O", "4e", 0.1963, 0.1435, 0.0283], ["O", "4e", 0.2461, 0.5357, 0.8563], ["O", "4e", 0.2905, 0.5559, 0.3468], ["O", "4e", 0.4446, 0.7075, 0.0801]], "relaxed_in": "r²SCAN+U (U = 1.7 eV on Mn)", "starting_structure": "a calculated one from the Materials Project"}, "values": {"sites": {"Ca": {"Vzz_1e21_V_per_m2": 2.04, "asymmetry": 0.77, "isotope": "43Ca", "quadrupole_coupling_size_MHz": 2.02, "highest_NQR_line_MHz": 0.405}, "Mn": {"Vzz_1e21_V_per_m2": 3.03, "asymmetry": 0.46, "isotope": "55Mn", "quadrupole_coupling_size_MHz": 24.2, "highest_NQR_line_MHz": 6.99}, "H1": {"Vzz_1e21_V_per_m2": 2.39, "asymmetry": 0.16, "isotope": "2H", "quadrupole_coupling_size_MHz": 0.165, "highest_NQR_line_MHz": 0.13}, "H2": {"Vzz_1e21_V_per_m2": 3.06, "asymmetry": 0.14, "isotope": "2H", "quadrupole_coupling_size_MHz": 0.212, "highest_NQR_line_MHz": 0.166}, "As": {"Vzz_1e21_V_per_m2": -3.75, "asymmetry": 0.64, "Vzz_axis": "at 13° to its shortest bond (to O)", "isotope": "75As", "quadrupole_coupling_size_MHz": 28.2, "highest_NQR_line_MHz": 15.0}, "O1": {"Vzz_1e21_V_per_m2": 13.2, "asymmetry": 0.28, "isotope": "17O", "quadrupole_coupling_size_MHz": 8.18, "highest_NQR_line_MHz": 2.42}, "O2": {"Vzz_1e21_V_per_m2": -11.0, "asymmetry": 0.75, "isotope": "17O", "quadrupole_coupling_size_MHz": 6.8, "highest_NQR_line_MHz": 1.87}, "O3": {"Vzz_1e21_V_per_m2": 11.7, "asymmetry": 0.14, "isotope": "17O", "quadrupole_coupling_size_MHz": 7.27, "highest_NQR_line_MHz": 2.17}, "O4": {"Vzz_1e21_V_per_m2": 12.0, "asymmetry": 0.03, "isotope": "17O", "quadrupole_coupling_size_MHz": 7.42, "highest_NQR_line_MHz": 2.22}, "O5": {"Vzz_1e21_V_per_m2": 12.3, "asymmetry": 0.14, "isotope": "17O", "quadrupole_coupling_size_MHz": 7.62, "highest_NQR_line_MHz": 2.28}}}, "ground_state": {"method": "r²SCAN+U", "program": "dft", "energy_above_hull_meV_per_atom": 0, "magnetic_order": "antiferromagnetic"}, "notes_on_the_results": {"notes": ["By Löwdin's projections, As's p orbital along the axis of Vzz holds 0.67 electrons, and the two across it 0.68 each on average. These counts move charge from anions to cations, so they compare only between sites with like neighbours, and to about 0.03 electron. In our tests an imbalance of under 0.2 electron followed the gradient poorly."]}, "run_times": {"this_property": ["r²SCAN+U single point with electric field gradients (76 atoms, 63 k-points, spin-polarised): 5.4 min on 16 vCPUs (AMD EPYC).", "r²SCAN+U single point (76 atoms, 63 k-points, spin-polarised): 6.6 min on 16 vCPUs (AMD EPYC).", "Together these used 3.2 vCPU-hours."]}}